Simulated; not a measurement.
{"formula": "Pt2GaSn", "space_group": "P2_1/m", "property": "Bader charges", "method": {"name": "r²SCAN, with Bader's analysis of the density", "program": "our DFT code", "known_error": "In our tests on over 100 crystals, our DFT code's and VASP's mean charges of an element differed by 0.01 e in the median, and by about 0.3 e at most, in perchlorates, where our DFT code's match a calculation with all the electrons."}, "notes": ["A Bader charge is not an oxidation state: in a salt it's usually smaller, and in an alloy it also counts how the atoms share the space.", "Our own script averages the atoms' charges, and gives any maximum of the density on a bond between two like atoms of a non-metal or metalloid to those atoms.", "Electrons between the atoms, as in an electride, count as an atom's unless the density has a maximum there.", "The values leave out spin–orbit coupling."], "values": {"mean_charges_e": {"Pt": -0.87, "Ga": 0.78, "Sn": 0.95}, "mean_basin_volumes_Å3": {"Pt": 21.2, "Ga": 12.5, "Sn": 17.9}}, "structure": {"cell": {"a": 4.042, "b": 5.49, "c": 6.61, "beta": 96.42}, "sites": [["Pt", "4f", 0.2052, 0.0014, 0.2214], ["Ga", "2e", 0.6793, 0.25, 0.0928], ["Sn", "2e", 0.2605, 0.25, 0.5855]], "relaxed_in": "r²SCAN", "starting_structure": "a calculated one from the Alexandria database"}, "ground_state": {"method": "r²SCAN", "program": "our DFT code", "energy_above_hull_meV_per_atom": 9, "magnetic_order": "none"}, "run_times": {"this_property": ["Our DFT code, r²SCAN single point with Bader charges (8 atoms, 624 k-points): 15 s on 16 vCPUs (AMD EPYC)."]}}